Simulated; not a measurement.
{"material": "amorphous Zn₇₄Mg₁₅Zr₁₁ oxide", "nominal_atomic_percent": {"Mg": 7.11, "O": 52.61, "Zn": 35.07, "Zr": 5.21}, "how_its_cells_were_made": "The learned potential PET-MAD-S 1.6 cooled 6 melts of about 99 atoms (starting temperature 2400 to 2700 K) at 55 to 160 K/ps, with its pressure corrected to DFT's, to 45% of their starting temperature, and then to 300 K in a few ps. VASP, in r²SCAN+rVV10 without spin, then relaxed each glass's atoms and volume at 0 K. Springs kept the hot anions from pairing. So fast a quench leaves more disorder than a real glass has, and the composition may really crystallise or unmix.", "cell": "Number 2 of 6. One cell's values scatter about the glass's.", "atoms_in_the_cell": {"Mg": 7, "O": 51, "Zn": 34, "Zr": 5}, "structure": {"method": "A learned potential's quench, last relaxed in r²SCAN+rVV10 by our DFT code.", "cubic_cell_side_angstrom": 10.655, "positions_angstrom": {"Mg": [[6.22, 10.57, 5.31], [4.7, 4.97, 7.27], [2.64, 1.22, 1.18], [8.22, 6.31, 8.58], [4.07, 2.07, 9.64], [4.15, 4.97, 4.43], [1.26, 3.92, 0.57]], "O": [[5.16, 7.83, 1.21], [0.66, 5.54, 9.08], [4.44, 2.17, 1.01], [4.1, 6.49, 5.83], [8.37, 4.81, 9.89], [9.47, 8.2, 3.73], [7.17, 2.47, 0.06], [9.28, 5.03, 7.2], [2.45, 3.15, 9.8], [10.38, 2.81, 10.34], [1.58, 2.58, 2.0], [9.06, 1.83, 2.17], [6.18, 8.95, 6.79], [4.12, 8.44, 8.79], [7.91, 4.52, 2.49], [9.86, 5.63, 4.53], [7.85, 7.26, 1.74], [5.37, 3.16, 8.39], [2.41, 8.35, 3.48], [1.1, 8.47, 8.93], [7.96, 10.27, 4.42], [6.16, 1.68, 3.93], [8.24, 2.79, 5.93], [3.04, 3.74, 6.84], [9.18, 7.81, 7.24], [0.2, 7.25, 1.54], [5.25, 4.84, 2.87], [6.5, 5.74, 7.72], [3.62, 2.95, 4.09], [7.31, 7.99, 9.31], [0.18, 2.39, 7.69], [6.98, 10.09, 1.63], [1.31, 7.47, 6.47], [8.02, 0.45, 8.09], [3.45, 0.07, 2.53], [2.37, 0.57, 10.03], [2.75, 0.79, 5.68], [10.38, 4.7, 1.58], [3.59, 5.92, 8.65], [5.57, 4.0, 5.61], [0.54, 10.51, 3.37], [5.49, 9.13, 4.02], [2.32, 5.49, 3.77], [0.41, 2.72, 4.67], [5.29, 0.49, 9.52], [5.51, 5.29, 0.15], [5.3, 0.88, 6.71], [7.18, 7.02, 4.51], [2.82, 5.3, 0.89], [10.48, 10.6, 6.37], [2.51, 7.9, 0.51]], "Zn": [[1.8, 3.65, 3.65], [4.95, 10.06, 7.98], [8.87, 7.05, 5.47], [0.77, 7.1, 10.31], [9.92, 3.96, 8.78], [2.38, 10.37, 4.13], [2.36, 7.05, 4.94], [4.32, 4.05, 1.36], [5.78, 7.5, 8.13], [0.21, 9.05, 7.37], [7.93, 9.25, 7.86], [2.22, 4.45, 8.45], [6.45, 5.88, 1.8], [2.71, 7.46, 7.78], [9.2, 1.45, 7.02], [6.2, 0.89, 0.53], [0.11, 1.72, 2.96], [7.66, 0.94, 2.98], [1.07, 1.59, 6.14], [0.52, 8.77, 2.62], [6.84, 8.54, 0.38], [6.53, 4.1, 9.65], [2.03, 6.58, 2.19], [4.54, 1.62, 2.94], [2.52, 9.4, 9.93], [6.52, 1.57, 8.31], [5.53, 7.64, 5.38], [4.17, 8.92, 2.5], [1.05, 1.76, 9.31], [0.1, 6.26, 7.29], [9.84, 9.96, 4.71], [7.26, 4.24, 6.68], [9.74, 3.92, 5.42], [6.58, 3.66, 3.82]], "Zr": [[9.41, 6.06, 2.63], [8.81, 3.36, 0.87], [4.0, 6.66, 10.53], [4.13, 2.37, 5.95], [7.38, 8.64, 3.25]]}}, "density": {"method": "The volume that VASP's r²SCAN+rVV10 gave after the learned potential's quench.", "known_error": "It was 4% from the measured density (root mean square) in 45 oxide glasses and dense films.", "g_per_cm3": 5.03}, "thermal_conductivity": {"method": "Calculated by the harmonic theory of Allen and Feldman, in r²SCAN+rVV10 without spin, by our plane-wave PAW DFT code. That relaxed the cell's atoms again at its volume, to 0.003 eV/Å, and found its force constants by perturbation theory, at 500 eV and Γ. They were interpolated to 4×4×4 wavevectors, with the long-ranged forces of the Born charges. A mode's diffusivity sums its couplings to the others by the heat flux, and we gave that sum's delta function a Gaussian's standard deviation of 1 meV, which is four spacings of the lower half of the modes. The modes have Bose–Einstein statistics, and the structure is frozen at every temperature. Anharmonicity, the long free paths of sound waves, any electrons' heat and a film's interfaces are left out.", "known_error": "It usually reads low, and it failed its check on films. For about 55 bulk oxide glasses at room temperature, it gave a median 0.8 of the measured value, and 0.65 to 1.1 for eight in ten. About a quarter of those were measured as diffusivities, which we multiplied by our own heat capacities. For 19 oxide and nitride films the median was 0.8 too, but that range was 0.5 to 1.6, and it predicted the changes between one laboratory's films no better than assuming none. In–Zn and In–Ga–Zn oxides read 0.45 to 0.75, and no oxide of Hf or Zr could be checked. Other temperatures are nearly unchecked, and the cold values can be much lower still, as Si₃N₄'s was at 100 K.", "at_300_k_w_per_m_k": 0.814, "along_x_y_and_z_at_300_k_w_per_m_k": [0.793, 0.851, 0.797], "by_temperature_w_per_m_k": {"100 K": 0.45, "150 K": 0.596, "200 K": 0.697, "250 K": 0.766, "300 K": 0.814, "400 K": 0.871, "500 K": 0.901, "600 K": 0.919}}, "dielectric_response": {"method": "Perturbation theory in r²SCAN+rVV10 by our DFT code, on a shifted 2×2×2 mesh, with the ions' part from the harmonic modes at Γ. One soft mode can dominate that part in a cell.", "known_error": "These weren't themselves checked against measurements. In 356 oxide cells both constants were a median 2% above those of a method in VASP, whose static constant erred by about 25% against measured oxides. That one was 1.6 to 1.8 times too high for five of nine films with much La or Zr, and only 0.4 to 0.6 of the four highest measured constants, those of Nb₂O₅, SrTa₂O₆, LaLuO₃ and a bismuth borate.", "electronic_dielectric_constant": 3.92, "static_dielectric_constant": 13.4, "mean_born_charges_e": {"Mg": 2.04, "O": -2.11, "Zn": 2.05, "Zr": 4.71}}, "notes_on_the_results": {"remarks": ["1 of the 6 melts showed Bragg peaks at first, and ended amorphous only when cooled again, faster."]}, "run_times": ["r²SCAN+rVV10 relaxation, perturbation theory with a field and Allen–Feldman sums in our DFT code (97 atoms): 531 s on 16 vCPUs (AMD EPYC)."]}